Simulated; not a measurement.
{"material": "V on ZnO(10-10)", "family": "contacts to zinc oxide and gallium oxide", "design": {"semiconductor": "ZnO", "face": "(10-10)", "contact": "V"}, "name": "V on ZnO(10-10)", "semiconductor": "ZnO", "semiconductor_face": "(10-10)", "contact": "V", "contact_structure": "bcc", "contact_space_group": "Im-3m", "spin": "none, so any magnetic order is left out", "terminating_element": null, "segregated_element": null, "method": "Periodic cells of alternating semiconductor and contact, each with two interfaces and its own orientation of the contact, which takes the strain. The learned potential PET-MAD chose each cell's endings and arrangement. Our DFT code then relaxed all but the semiconductor's middle in r²SCAN (PAW, 480 eV). A barrier joins r²SCAN's Fermi level to the bulk's HSE06 band edges through the electrostatic potential in that middle, with spin–orbit coupling in the valence edge. It and the interface energy are means of the cell's two interfaces. The interface energy is against the bulk semiconductor and the strained contact, whose strain energy is the learned potential's, at the chemical potentials given, which are in the middle of any range that is left free, and against the pure element for any added atoms. That with no reservoir has each cell at the potentials that favour it least, of those that the two crystals allow. A relaxation has settled once its forces are under 0.12 eV/Å and the next step promises under 0.03 eV, or once they are under 0.35 eV/Å and two steps have gained under 0.03 eV.", "check_against_measurements": {"summary": "This method failed its comparison with measurements on such contacts. Against published electron barriers of 28 contacts on ZnO and β-Ga₂O₃, it was 0.57 eV off (root mean square), and 0.28 eV too low on average. The difference between two contacts was 0.75 eV off, which is worse than the 0.25 eV of predicting none, as it makes barriers vary with the metal far more than measured ones do. Compounds and interface energies are unchecked. That comparison came before the search was made to favour stoichiometric faces, and a rerun of most of its cases was still worse than predicting none. The calculated gaps of ZnO and β-Ga₂O₃ are only 2.50 and 4.19 eV, against a measured 3.35 (as quoted in Allen's thesis, University of Canterbury, 2008) and 4.88 (as quoted by Mock et al., Physical Review B 96, 245205, 2017), so hole barriers are probably too low. So these values are this method's, and aren't known to be a real contact's.", "properties": {}}, "notes": ["every interface is clean and at 0 K; the search lets the outer 3 to 4 Å of each crystal mix, which for a reactive metal can take up most or all of the contact, as that may be only 11 Å thick", "the search is short and can miss the lowest arrangement, and the barriers have no image lowering or band bending", "the k-mesh is shifted to leave out the zone's centre, so states at a band's very edge aren't sampled; a negative barrier means that the Fermi level lies in the band, and its size is rough", "VASP supplied the band edges' small steps from the k-mesh to the true extrema, and the spin–orbit shift", "in choosing the cells, any more or less O than a stoichiometric face has was priced at whichever end of the semiconductor's range of chemical potentials favours it least"], "caution": "Some of these results are doubtful; see the notes after them.", "electron_barrier_eV": -0.29, "hole_barrier_eV": 2.79, "hse06_band_gap_eV": 2.5, "interface_energy_J_per_m2": -1.05, "interface_energy_with_no_reservoir_J_per_m2": 0.09, "values_are": "means over the cells", "cells_without_a_result": 0, "barrier_standard_error_eV": 0.14, "barrier_standard_error_is": "from the 0.27 eV by which such a contact's cells usually scatter", "chemical_potentials_against_the_elements_eV": {"Zn": -1.64, "O": -1.64, "V": 0.0}, "cells": [{"contact_face": "(110)", "contact_strains_percent": [5.1, -4.0], "area_angstrom2": 50.8, "formula": "O48V57Zn43", "electron_barrier_eV": -0.46, "hole_barrier_eV": 2.96, "interface_energy_J_per_m2": -1.33, "rough_electron_barriers_at_the_semiconductors_upper_and_lower_faces_from_the_field_in_its_middle_eV": [-0.21, -0.72], "k_mesh": [6, 4, 1], "largest_force_eV_per_angstrom": 0.102, "relaxation_settled": true, "thickest_mixed_layer_angstrom": 2.1, "contact_atoms": 57, "contact_atoms_over_3.6_angstrom_from_the_semiconductors": 25, "structure_from_the_learned_potential": {"lattice_angstrom": [[0.0, 5.226, 0.0], [-9.716, 0.0, 0.0], [-1.307, -1.991, 36.367]], "species": ["V", "V", "V", "V", "V", "V", "V", "V", "O", "V", "V", "V", "V", "V", "V", "V", "V", "O", "O", "O", "O", "O", "O", "Zn", "Zn", "Zn", "Zn", "Zn", "O", "O", "O", "Zn", "Zn", "O", "O", "Zn", "O", "Zn", "Zn", "Zn", "O", "Zn", "O", "Zn", "O", "Zn", "O", "Zn", "O", "Zn", "O", "Zn", "O", "Zn", "O", "Zn", "O", "Zn", "O", "Zn", "O", "Zn", "O", "Zn", "O", "Zn", "O", "Zn", "O", "Zn", "O", "Zn", "O", "Zn", "O", "Zn", "O", "Zn", "O", "Zn", "O", "Zn", "O", "Zn", "O", "Zn", "O", "Zn", "O", "Zn", "Zn", "O", "O", "Zn", "O", "O", "Zn", "O", "Zn", "Zn", "Zn", "V", "Zn", "O", "O", "O", "O", "V", "V", "V", "V", "V", "V", "O", "V", "V", "V", "V", "V", "V", "V", "V", "V", "V", "V", "V", "V", "V", "V", "V", "V", "V", "V", "V", "V", "V", "V", "V", "V", "V", "V", "V", "V", "V", "V", "V", "V", "V"], "cartesian_positions_angstrom": [[-6.347, 3.06, -14.255], [-6.38, 0.451, -14.206], [-3.934, 3.651, -14.181], [-3.932, 1.038, -14.16], [-8.812, 5.186, -14.132], [-1.516, 1.846, -14.122], [-1.52, 4.479, -14.088], [-8.796, 2.573, -14.091], [-8.772, 2.655, -12.12], [-5.097, 4.359, -12.094], [-5.01, 1.733, -12.075], [-2.73, 2.77, -12.051], [-7.373, 1.38, -12.035], [-7.564, 4.198, -11.943], [-2.765, 0.173, -11.95], [-0.352, 1.224, -11.919], [-0.483, 3.895, -11.911], [-6.23, 2.921, -11.088], [-6.231, 0.284, -11.02], [-3.641, 4.065, -10.835], [-1.214, 5.19, -10.8], [-3.62, 1.495, -10.763], [-1.221, 2.584, -10.609], [-8.703, 0.055, -9.848], [-3.003, 2.792, -9.436], [-7.181, 3.224, -9.365], [-9.487, 2.336, -9.195], [-9.681, 0.029, -7.606], [-3.215, 3.156, -7.591], [-6.482, 3.221, -7.529], [-0.058, 3.25, -7.439], [-6.532, 5.13, -7.2], [-3.208, 5.052, -7.197], [-4.847, 0.595, -6.585], [-1.592, 0.585, -6.563], [-4.874, 2.57, -6.598], [-8.114, 0.643, -6.467], [-8.143, 2.606, -6.525], [-1.602, 2.557, -6.509], [-4.86, -0.017, -4.607], [-4.853, 3.231, -4.752], [-1.603, -0.007, -4.631], [-1.634, 3.241, -4.689], [-8.108, -0.011, -4.605], [-8.091, 3.245, -4.68], [-6.478, 2.62, -3.74], [-6.478, 0.64, -3.74], [-3.239, 2.62, -3.74], [-3.239, 0.64, -3.74], [0.0, 2.62, -3.74], [0.0, 0.64, -3.74], [-3.239, 0.008, -1.87], [-3.239, 3.253, -1.87], [0.0, 0.008, -1.87], [0.0, 3.253, -1.87], [-6.478, 0.008, -1.87], [-6.478, 3.253, -1.87], [-4.858, 2.62, -0.935], [-4.858, 0.64, -0.935], [-1.619, 2.62, -0.935], [-1.619, 0.64, -0.935], [-8.097, 2.62, -0.935], [-8.097, 0.64, -0.935], [-1.619, 0.008, 0.935], [-1.619, 3.253, 0.935], [-8.097, 0.008, 0.935], [-8.097, 3.253, 0.935], [-4.858, 0.008, 0.935], [-4.858, 3.253, 0.935], [-3.239, 2.62, 1.87], [-3.239, 0.64, 1.87], [0.0, 2.62, 1.87], [0.0, 0.64, 1.87], [-6.478, 2.62, 1.87], [-6.478, 0.64, 1.87], [0.0, 0.008, 3.74], [0.0, 3.253, 3.74], [-6.478, 0.008, 3.74], [-6.478, 3.253, 3.74], [-3.239, 0.008, 3.74], [-3.239, 3.253, 3.74], [-1.602, 2.63, 4.674], [-1.623, 0.645, 4.684], [-8.102, 2.604, 4.616], [-8.089, 0.634, 4.687], [-4.867, 2.61, 4.635], [-4.864, 0.629, 4.693], [-4.967, 5.17, 6.502], [-8.106, 3.291, 6.437], [-1.539, 5.203, 6.508], [-8.088, 0.03, 6.548], [-4.872, 3.181, 6.581], [-1.573, 3.216, 6.642], [-3.22, 2.447, 7.299], [-3.271, 0.518, 7.381], [0.002, 0.726, 7.45], [-6.556, 2.701, 7.5], [-6.472, 0.575, 7.619], [-9.604, 2.715, 7.638], [-3.312, 4.677, 8.93], [-9.318, 0.296, 9.304], [-6.351, 1.103, 9.522], [-7.77, 3.372, 9.515], [-2.584, 3.317, 10.146], [-5.011, 4.859, 10.158], [-5.039, 2.195, 10.259], [-2.558, 0.654, 10.303], [-1.751, 1.925, 11.389], [-8.652, 1.796, 11.424], [-1.684, 4.564, 11.406], [-4.115, 3.473, 11.426], [-4.135, 0.874, 11.494], [-8.744, 4.58, 11.569], [-0.334, 3.144, 11.566], [-6.401, 5.103, 11.61], [-6.439, 2.533, 11.674], [-0.413, 3.109, 13.556], [-2.823, 5.13, 13.561], [-2.853, 2.516, 13.567], [-0.402, 0.513, 13.609], [-7.684, 1.048, 13.65], [-5.235, 4.362, 13.665], [-5.247, 1.742, 13.682], [-7.683, 3.665, 13.728], [-4.03, 0.819, 15.758], [-4.024, 3.439, 15.766], [-6.476, 2.736, 15.795], [-8.929, 2.082, 15.77], [-1.617, 1.505, 15.735], [-6.475, 0.126, 15.795], [-8.938, 4.699, 15.768], [-1.631, 4.116, 15.74], [-5.253, 1.779, 17.918], [-5.255, 4.392, 17.923], [-7.707, 3.732, 17.908], [-0.421, 3.1, 17.913], [-2.825, 2.454, 17.925], [-7.708, 1.12, 17.908], [-0.421, 0.491, 17.922], [-2.824, 5.067, 17.92], [-6.482, 2.725, 20.042], [-6.477, 0.111, 20.033], [-8.91, 4.718, 20.057], [-1.613, 4.118, 20.109], [-4.034, 3.416, 20.086], [-8.928, 2.102, 20.06], [-1.625, 1.508, 20.102], [-4.031, 0.805, 20.075]]}, "structure_relaxed_in_r2scan": {"lattice_angstrom": [[0.0, 5.226, 0.0], [-9.716, 0.0, 0.0], [-1.313, -2.013, 36.347]], "species": ["V", "V", "V", "V", "V", "V", "V", "V", "O", "V", "V", "V", "V", "V", "V", "V", "V", "O", "O", "O", "O", "O", "O", "Zn", "Zn", "Zn", "Zn", "Zn", "O", "O", "O", "Zn", "Zn", "O", "O", "Zn", "O", "Zn", "Zn", "Zn", "O", "Zn", "O", "Zn", "O", "Zn", "O", "Zn", "O", "Zn", "O", "Zn", "O", "Zn", "O", "Zn", "O", "Zn", "O", "Zn", "O", "Zn", "O", "Zn", "O", "Zn", "O", "Zn", "O", "Zn", "O", "Zn", "O", "Zn", "O", "Zn", "O", "Zn", "O", "Zn", "O", "Zn", "O", "Zn", "O", "Zn", "O", "Zn", "O", "Zn", "Zn", "O", "O", "Zn", "O", "O", "Zn", "O", "Zn", "Zn", "Zn", "V", "Zn", "O", "O", "O", "O", "V", "V", "V", "V", "V", "V", "O", "V", "V", "V", "V", "V", "V", "V", "V", "V", "V", "V", "V", "V", "V", "V", "V", "V", "V", "V", "V", "V", "V", "V", "V", "V", "V", "V", "V", "V", "V", "V", "V", "V", "V"], "cartesian_positions_angstrom": [[-6.346, 3.105, -14.26], [-6.361, 0.482, -14.219], [-3.935, 3.67, -14.202], [-3.927, 1.063, -14.2], [-8.789, 5.229, -14.143], [-1.515, 1.883, -14.147], [-1.5, 4.517, -14.149], [-8.774, 2.605, -14.07], [-8.776, 2.702, -12.098], [-5.056, 4.36, -12.081], [-5.01, 1.716, -12.092], [-2.712, 2.776, -12.071], [-7.394, 1.411, -12.018], [-7.556, 4.235, -11.971], [-2.751, 0.168, -11.979], [-0.327, 1.223, -11.949], [-0.503, 3.9, -11.943], [-6.218, 2.932, -11.069], [-6.189, 0.302, -11.068], [-3.597, 4.079, -10.832], [-1.178, 5.219, -10.827], [-3.588, 1.511, -10.803], [-1.19, 2.611, -10.59], [-8.713, 0.064, -9.857], [-2.965, 2.78, -9.447], [-7.232, 3.272, -9.404], [-9.548, 2.255, -9.138], [-9.694, 0.022, -7.6], [-3.217, 3.17, -7.603], [-6.497, 3.204, -7.574], [-0.056, 3.257, -7.424], [-6.538, 5.115, -7.24], [-3.211, 5.08, -7.265], [-4.857, 0.589, -6.607], [-1.602, 0.591, -6.562], [-4.876, 2.567, -6.63], [-8.106, 0.634, -6.471], [-8.135, 2.601, -6.525], [-1.62, 2.565, -6.51], [-4.859, -0.013, -4.63], [-4.856, 3.23, -4.761], [-1.604, -0.007, -4.644], [-1.63, 3.243, -4.68], [-8.108, -0.012, -4.612], [-8.092, 3.244, -4.676], [-6.478, 2.62, -3.74], [-6.478, 0.64, -3.74], [-3.239, 2.62, -3.74], [-3.239, 0.64, -3.74], [0.0, 2.62, -3.74], [0.0, 0.64, -3.74], [-3.239, 0.008, -1.87], [-3.239, 3.253, -1.87], [0.0, 0.008, -1.87], [0.0, 3.253, -1.87], [-6.478, 0.008, -1.87], [-6.478, 3.253, -1.87], [-4.858, 2.62, -0.935], [-4.858, 0.64, -0.935], [-1.619, 2.62, -0.935], [-1.619, 0.64, -0.935], [-8.097, 2.62, -0.935], [-8.097, 0.64, -0.935], [-1.619, 0.008, 0.935], [-1.619, 3.253, 0.935], [-8.097, 0.008, 0.935], [-8.097, 3.253, 0.935], [-4.858, 0.008, 0.935], [-4.858, 3.253, 0.935], [-3.239, 2.62, 1.87], [-3.239, 0.64, 1.87], [0.0, 2.62, 1.87], [0.0, 0.64, 1.87], [-6.478, 2.62, 1.87], [-6.478, 0.64, 1.87], [0.0, 0.008, 3.74], [0.0, 3.253, 3.74], [-6.478, 0.008, 3.74], [-6.478, 3.253, 3.74], [-3.239, 0.008, 3.74], [-3.239, 3.253, 3.74], [-1.597, 2.63, 4.693], [-1.622, 0.644, 4.688], [-8.102, 2.608, 4.631], [-8.088, 0.642, 4.669], [-4.868, 2.613, 4.642], [-4.866, 0.634, 4.688], [-4.944, 5.187, 6.508], [-8.083, 3.307, 6.432], [-1.527, 5.21, 6.533], [-8.085, 0.044, 6.536], [-4.841, 3.198, 6.563], [-1.55, 3.225, 6.644], [-3.197, 2.464, 7.302], [-3.261, 0.533, 7.406], [0.025, 0.733, 7.455], [-6.522, 2.768, 7.521], [-6.472, 0.544, 7.618], [-9.574, 2.725, 7.663], [-3.336, 4.696, 8.972], [-9.257, 0.194, 9.289], [-6.26, 1.12, 9.468], [-7.81, 3.262, 9.517], [-2.597, 3.376, 10.198], [-5.025, 4.886, 10.193], [-5.023, 2.23, 10.324], [-2.574, 0.698, 10.345], [-1.838, 1.97, 11.462], [-8.754, 1.722, 11.465], [-1.693, 4.629, 11.454], [-4.142, 3.474, 11.504], [-4.164, 0.899, 11.557], [-8.708, 4.478, 11.597], [-0.387, 3.142, 11.572], [-6.421, 5.127, 11.623], [-6.49, 2.528, 11.66], [-0.432, 3.111, 13.57], [-2.847, 5.168, 13.628], [-2.88, 2.545, 13.663], [-0.419, 0.509, 13.62], [-7.704, 0.995, 13.697], [-5.267, 4.376, 13.727], [-5.283, 1.756, 13.749], [-7.684, 3.624, 13.752], [-4.025, 0.823, 15.792], [-4.022, 3.438, 15.799], [-6.49, 2.703, 15.813], [-8.962, 2.032, 15.78], [-1.643, 1.518, 15.767], [-6.494, 0.095, 15.817], [-8.956, 4.65, 15.779], [-1.645, 4.132, 15.774], [-5.27, 1.759, 17.914], [-5.256, 4.374, 17.929], [-7.724, 3.696, 17.885], [-0.437, 3.097, 17.922], [-2.833, 2.456, 17.942], [-7.722, 1.086, 17.903], [-0.441, 0.485, 17.926], [-2.84, 5.066, 17.944], [-6.502, 2.7, 20.006], [-6.499, 0.09, 20.012], [-8.91, 4.72, 20.034], [-1.61, 4.131, 20.107], [-4.033, 3.393, 20.082], [-8.926, 2.108, 20.041], [-1.628, 1.522, 20.098], [-4.036, 0.781, 20.064]]}}, {"contact_face": "(211)", "contact_strains_percent": [2.4, 1.2], "area_angstrom2": 67.7, "formula": "O69V65Zn63", "electron_barrier_eV": -0.26, "hole_barrier_eV": 2.76, "interface_energy_J_per_m2": -1.02, "rough_electron_barriers_at_the_semiconductors_upper_and_lower_faces_from_the_field_in_its_middle_eV": [-0.55, 0.03], "k_mesh": [6, 2, 1], "largest_force_eV_per_angstrom": 0.119, "relaxation_settled": true, "thickest_mixed_layer_angstrom": 0.4, "contact_atoms": 65, "contact_atoms_over_3.6_angstrom_from_the_semiconductors": 31, "structure_from_the_learned_potential": {"lattice_angstrom": [[0.0, 5.226, 0.0], [-12.955, 0.0, 0.0], [2.561, 2.365, 35.638]], "species": ["V", "V", "V", "V", "V", "V", "V", "V", "V", "V", "V", "V", "V", "V", "Zn", "V", "V", "O", "O", "V", "O", "O", "O", "Zn", "Zn", "Zn", "O", "O", "Zn", "Zn", "Zn", "O", "O", "Zn", "O", "O", "O", "O", "Zn", "Zn", "Zn", "O", "Zn", "Zn", "Zn", "Zn", "O", "O", "O", "O", "O", "O", "O", "Zn", "Zn", "Zn", "Zn", "Zn", "O", "Zn", "O", "Zn", "O", "Zn", "O", "Zn", "O", "Zn", "O", "Zn", "O", "Zn", "O", "Zn", "O", "Zn", "O", "Zn", "O", "Zn", "O", "Zn", "O", "Zn", "O", "Zn", "O", "Zn", "O", "Zn", "O", "Zn", "O", "Zn", "O", "Zn", "O", "Zn", "O", "Zn", "O", "Zn", "O", "Zn", "O", "Zn", "O", "Zn", "O", "Zn", "O", "Zn", "O", "Zn", "O", "Zn", "O", "Zn", "O", "Zn", "O", "Zn", "Zn", "Zn", "Zn", "O", "O", "O", "O", "Zn", "O", "O", "Zn", "Zn", "O", "O", "Zn", "Zn", "Zn", "Zn", "O", "O", "Zn", "O", "O", "O", "O", "O", "O", "V", "V", "V", "V", "V", "V", "V", "V", "V", "V", "V", "V", "V", "V", "V", "V", "V", "V", "V", "V", "V", "V", "V", "V", "V", "V", "V", "V", "V", "V", "V", "V", "V", "V", "V", "V", "V", "V", "V", "V", "V", "V", "V", "V", "V", "V", "V", "V"], "cartesian_positions_angstrom": [[-5.08, 5.274, -15.162], [-0.829, 0.138, -15.164], [-9.435, 2.76, -15.155], [-9.403, 0.12, -15.169], [-0.845, 2.735, -15.082], [-5.082, 2.7, -15.057], [-11.581, 1.914, -14.131], [-7.224, 1.93, -14.145], [-2.985, 1.89, -13.856], [-2.942, 4.531, -13.833], [-7.217, 4.448, -13.88], [-11.651, 4.537, -13.695], [-0.714, 0.985, -12.91], [-9.387, 0.859, -12.909], [-5.292, 0.824, -12.789], [-9.323, 3.467, -12.864], [-4.943, 3.429, -12.473], [-3.066, 3.156, -12.429], [-2.427, 0.535, -12.361], [-1.153, 3.303, -12.337], [-8.054, 4.872, -12.184], [-12.882, 4.67, -12.109], [-10.514, 4.765, -12.101], [-11.479, 2.36, -11.742], [-7.309, 2.319, -11.732], [-4.911, 0.131, -10.467], [-4.915, 3.323, -10.462], [-1.556, 3.258, -10.372], [-1.716, 5.252, -10.25], [-11.379, 5.043, -10.224], [-8.063, 5.044, -10.128], [-8.012, 3.072, -10.073], [-11.338, 3.082, -9.99], [-3.264, 2.661, -9.516], [-3.326, 0.679, -9.413], [-0.054, 0.557, -9.371], [-6.456, 0.588, -9.307], [-9.719, 0.473, -9.337], [-0.096, 2.53, -9.236], [-9.658, 2.437, -9.214], [-6.316, 2.562, -9.203], [-3.242, 3.246, -7.617], [-3.265, 5.231, -7.517], [-0.026, 5.192, -7.44], [-6.461, 5.208, -7.406], [-9.724, 5.15, -7.41], [-0.038, 3.218, -7.43], [-6.427, 3.233, -7.411], [-9.7, 3.18, -7.407], [-1.657, 0.623, -6.571], [-11.355, 0.6, -6.553], [-8.097, 0.602, -6.538], [-4.835, 0.635, -6.538], [-1.685, 2.607, -6.538], [-4.781, 2.612, -6.519], [-11.354, 2.583, -6.512], [-8.065, 2.581, -6.495], [-4.856, 0.007, -4.65], [-4.848, 3.254, -4.68], [-1.623, 0.009, -4.669], [-1.629, 3.25, -4.693], [-11.337, -0.001, -4.652], [-11.338, 3.246, -4.672], [-8.098, -0.002, -4.643], [-8.092, 3.248, -4.662], [-6.478, 2.62, -3.74], [-6.478, 0.64, -3.74], [-3.239, 2.62, -3.74], [-3.239, 0.64, -3.74], [0.0, 2.62, -3.74], [0.0, 0.64, -3.74], [-9.716, 2.62, -3.74], [-9.716, 0.64, -3.74], [-3.239, 0.008, -1.87], [-3.239, 3.253, -1.87], [0.0, 0.008, -1.87], [0.0, 3.253, -1.87], [-9.716, 0.008, -1.87], [-9.716, 3.253, -1.87], [-6.478, 0.008, -1.87], [-6.478, 3.253, -1.87], [-4.858, 2.62, -0.935], [-4.858, 0.64, -0.935], [-1.619, 2.62, -0.935], [-1.619, 0.64, -0.935], [-11.336, 2.62, -0.935], [-11.336, 0.64, -0.935], [-8.097, 2.62, -0.935], [-8.097, 0.64, -0.935], [-1.619, 0.008, 0.935], [-1.619, 3.253, 0.935], [-11.336, 0.008, 0.935], [-11.336, 3.253, 0.935], [-8.097, 0.008, 0.935], [-8.097, 3.253, 0.935], [-4.858, 0.008, 0.935], [-4.858, 3.253, 0.935], [-3.239, 2.62, 1.87], [-3.239, 0.64, 1.87], [0.0, 2.62, 1.87], [0.0, 0.64, 1.87], [-9.716, 2.62, 1.87], [-9.716, 0.64, 1.87], [-6.478, 2.62, 1.87], [-6.478, 0.64, 1.87], [0.0, 0.008, 3.74], [0.0, 3.253, 3.74], [-9.716, 0.008, 3.74], [-9.716, 3.253, 3.74], [-6.478, 0.008, 3.74], [-6.478, 3.253, 3.74], [-3.239, 0.008, 3.74], [-3.239, 3.253, 3.74], [-1.627, 2.606, 4.627], [-1.64, 0.623, 4.726], [-11.323, 2.608, 4.622], [-11.345, 0.633, 4.673], [-8.098, 2.612, 4.665], [-8.072, 0.628, 4.712], [-4.865, 2.652, 4.674], [-4.853, 0.679, 4.618], [-4.868, 5.18, 6.361], [-11.293, 5.173, 6.491], [-1.802, 5.188, 6.559], [-7.959, 5.226, 6.579], [-8.084, 3.25, 6.547], [-1.639, 3.204, 6.556], [-11.353, 3.194, 6.56], [-4.847, 3.233, 6.614], [-0.015, 2.424, 7.233], [-9.666, 0.642, 7.321], [-0.057, 0.502, 7.391], [-6.51, 2.629, 7.526], [-9.723, 2.669, 7.541], [-6.301, 0.643, 7.581], [-3.395, 0.622, 7.587], [-3.229, 2.614, 7.565], [-4.855, 0.362, 8.902], [-0.218, 4.773, 9.026], [-9.607, 0.494, 9.222], [-2.628, 3.18, 9.368], [-6.924, 3.194, 9.406], [-9.0, 3.166, 9.821], [-1.596, 0.519, 10.155], [-7.828, 0.621, 10.2], [-12.446, 3.364, 10.212], [-12.208, 0.706, 10.326], [-4.709, 1.941, 10.592], [-4.734, 4.586, 10.6], [-2.769, 1.878, 10.703], [-6.621, 1.898, 10.825], [-11.068, 2.07, 10.834], [-2.73, 4.427, 10.853], [-6.757, 4.448, 10.932], [-11.072, 4.59, 11.048], [-8.923, 0.817, 11.844], [-0.474, 0.774, 11.854], [-0.361, 3.403, 11.994], [-4.694, 0.655, 12.13], [-4.697, 3.278, 12.145], [-8.967, 3.444, 12.308], [-2.545, 2.503, 13.155], [-6.84, 2.521, 13.234], [-11.219, 2.574, 13.219], [-2.563, 5.106, 13.265], [-6.861, 5.149, 13.316], [-11.2, 5.193, 13.3], [-4.698, 1.658, 14.513], [-0.424, 1.667, 14.392], [-9.025, 1.68, 14.461], [-4.694, 4.264, 14.519], [-0.417, 4.272, 14.406], [-9.035, 4.304, 14.504], [-2.536, 0.749, 15.662], [-11.233, 0.766, 15.653], [-6.864, 0.767, 15.693], [-2.532, 3.354, 15.652], [-11.222, 3.369, 15.66], [-6.875, 3.368, 15.694], [-0.405, 5.095, 16.867], [-9.051, 5.131, 16.86], [-4.702, 5.112, 16.882], [-0.398, 2.486, 16.87], [-9.058, 2.504, 16.914], [-4.7, 2.501, 16.906], [-11.226, 4.247, 18.09], [-6.882, 4.258, 18.094], [-2.526, 4.214, 18.113], [-11.23, 1.611, 18.101], [-6.885, 1.638, 18.09], [-2.516, 1.6, 18.082], [-9.069, 3.348, 19.269], [-4.672, 3.327, 19.256], [-0.408, 3.324, 19.328], [-9.076, 0.755, 19.31], [-4.663, 0.731, 19.29], [-0.422, 0.701, 19.367]]}, "structure_relaxed_in_r2scan": {"lattice_angstrom": [[0.0, 5.226, 0.0], [-12.955, 0.0, 0.0], [2.597, 2.413, 35.526]], "species": ["V", "V", "V", "V", "V", "V", "V", "V", "V", "V", "V", "V", "V", "V", "Zn", "V", "V", "O", "O", "V", "O", "O", "O", "Zn", "Zn", "Zn", "O", "O", "Zn", "Zn", "Zn", "O", "O", "Zn", "O", "O", "O", "O", "Zn", "Zn", "Zn", "O", "Zn", "Zn", "Zn", "Zn", "O", "O", "O", "O", "O", "O", "O", "Zn", "Zn", "Zn", "Zn", "Zn", "O", "Zn", "O", "Zn", "O", "Zn", "O", "Zn", "O", "Zn", "O", "Zn", "O", "Zn", "O", "Zn", "O", "Zn", "O", "Zn", "O", "Zn", "O", "Zn", "O", "Zn", "O", "Zn", "O", "Zn", "O", "Zn", "O", "Zn", "O", "Zn", "O", "Zn", "O", "Zn", "O", "Zn", "O", "Zn", "O", "Zn", "O", "Zn", "O", "Zn", "O", "Zn", "O", "Zn", "O", "Zn", "O", "Zn", "O", "Zn", "O", "Zn", "O", "Zn", "Zn", "Zn", "Zn", "O", "O", "O", "O", "Zn", "O", "O", "Zn", "Zn", "O", "O", "Zn", "Zn", "Zn", "Zn", "O", "O", "Zn", "O", "O", "O", "O", "O", "O", "V", "V", "V", "V", "V", "V", "V", "V", "V", "V", "V", "V", "V", "V", "V", "V", "V", "V", "V", "V", "V", "V", "V", "V", "V", "V", "V", "V", "V", "V", "V", "V", "V", "V", "V", "V", "V", "V", "V", "V", "V", "V", "V", "V", "V", "V", "V", "V"], "cartesian_positions_angstrom": [[-5.116, 5.142, -15.13], [-0.851, 0.089, -15.208], [-9.471, 2.647, -15.291], [-9.452, 0.044, -15.213], [-0.869, 2.704, -15.144], [-5.121, 2.59, -14.983], [-11.599, 1.895, -14.188], [-7.302, 1.808, -13.982], [-2.93, 1.822, -13.861], [-2.93, 4.474, -13.848], [-7.249, 4.395, -13.867], [-11.687, 4.476, -13.709], [-0.656, 0.927, -12.948], [-9.494, 0.833, -12.956], [-5.185, 0.744, -12.775], [-9.544, 3.374, -13.147], [-4.909, 3.343, -12.405], [-3.034, 3.086, -12.434], [-2.368, 0.457, -12.369], [-1.149, 3.299, -12.358], [-7.754, 5.626, -12.385], [-12.828, 4.633, -12.07], [-10.357, 4.67, -12.041], [-11.56, 2.31, -11.742], [-7.436, 2.679, -11.738], [-4.902, 0.143, -10.466], [-4.887, 3.319, -10.406], [-1.546, 3.287, -10.354], [-1.705, 5.278, -10.29], [-11.372, 5.03, -10.254], [-8.05, 5.198, -10.227], [-8.022, 3.244, -10.025], [-11.358, 3.079, -10.002], [-3.232, 2.667, -9.507], [-3.301, 0.687, -9.398], [-0.038, 0.566, -9.374], [-6.458, 0.654, -9.318], [-9.715, 0.537, -9.373], [-0.103, 2.542, -9.227], [-9.67, 2.507, -9.237], [-6.319, 2.617, -9.211], [-3.24, 3.254, -7.595], [-3.259, 5.24, -7.528], [-0.021, 5.202, -7.463], [-6.46, 5.233, -7.442], [-9.714, 5.183, -7.46], [-0.036, 3.228, -7.409], [-6.428, 3.259, -7.397], [-9.702, 3.211, -7.404], [-1.649, 0.63, -6.563], [-11.345, 0.61, -6.56], [-8.097, 0.622, -6.545], [-4.836, 0.644, -6.538], [-1.682, 2.611, -6.535], [-4.785, 2.62, -6.523], [-11.348, 2.593, -6.517], [-8.068, 2.601, -6.505], [-4.856, 0.01, -4.663], [-4.849, 3.256, -4.672], [-1.622, 0.01, -4.676], [-1.629, 3.253, -4.68], [-11.336, 0.003, -4.669], [-11.338, 3.25, -4.664], [-8.098, 0.005, -4.662], [-8.093, 3.254, -4.656], [-6.478, 2.62, -3.74], [-6.478, 0.64, -3.74], [-3.239, 2.62, -3.74], [-3.239, 0.64, -3.74], [0.0, 2.62, -3.74], [0.0, 0.64, -3.74], [-9.716, 2.62, -3.74], [-9.716, 0.64, -3.74], [-3.239, 0.008, -1.87], [-3.239, 3.253, -1.87], [0.0, 0.008, -1.87], [0.0, 3.253, -1.87], [-9.716, 0.008, -1.87], [-9.716, 3.253, -1.87], [-6.478, 0.008, -1.87], [-6.478, 3.253, -1.87], [-4.858, 2.62, -0.935], [-4.858, 0.64, -0.935], [-1.619, 2.62, -0.935], [-1.619, 0.64, -0.935], [-11.336, 2.62, -0.935], [-11.336, 0.64, -0.935], [-8.097, 2.62, -0.935], [-8.097, 0.64, -0.935], [-1.619, 0.008, 0.935], [-1.619, 3.253, 0.935], [-11.336, 0.008, 0.935], [-11.336, 3.253, 0.935], [-8.097, 0.008, 0.935], [-8.097, 3.253, 0.935], [-4.858, 0.008, 0.935], [-4.858, 3.253, 0.935], [-3.239, 2.62, 1.87], [-3.239, 0.64, 1.87], [0.0, 2.62, 1.87], [0.0, 0.64, 1.87], [-9.716, 2.62, 1.87], [-9.716, 0.64, 1.87], [-6.478, 2.62, 1.87], [-6.478, 0.64, 1.87], [0.0, 0.008, 3.74], [0.0, 3.253, 3.74], [-9.716, 0.008, 3.74], [-9.716, 3.253, 3.74], [-6.478, 0.008, 3.74], [-6.478, 3.253, 3.74], [-3.239, 0.008, 3.74], [-3.239, 3.253, 3.74], [-1.627, 2.606, 4.641], [-1.64, 0.623, 4.724], [-11.322, 2.605, 4.638], [-11.342, 0.63, 4.672], [-8.098, 2.611, 4.679], [-8.076, 0.629, 4.707], [-4.865, 2.661, 4.7], [-4.854, 0.69, 4.604], [-4.87, 5.201, 6.354], [-11.298, 5.177, 6.508], [-1.806, 5.191, 6.574], [-7.976, 5.234, 6.593], [-8.077, 3.261, 6.542], [-1.649, 3.206, 6.561], [-11.355, 3.197, 6.56], [-4.863, 3.25, 6.642], [-0.02, 2.428, 7.244], [-9.673, 0.652, 7.348], [-0.063, 0.499, 7.408], [-6.531, 2.651, 7.578], [-9.716, 2.689, 7.549], [-6.308, 0.663, 7.565], [-3.419, 0.629, 7.595], [-3.234, 2.62, 7.583], [-4.906, 0.288, 8.899], [-0.231, 4.786, 9.062], [-9.595, 0.57, 9.266], [-2.64, 3.198, 9.387], [-6.953, 3.222, 9.455], [-9.052, 3.226, 9.84], [-1.628, 0.554, 10.178], [-7.752, 0.658, 10.171], [-12.441, 3.417, 10.287], [-12.196, 0.738, 10.327], [-4.729, 1.943, 10.673], [-4.74, 4.618, 10.647], [-2.801, 1.917, 10.732], [-6.638, 1.961, 10.897], [-11.066, 2.101, 10.924], [-2.76, 4.454, 10.872], [-6.81, 4.456, 11.019], [-11.076, 4.63, 11.15], [-8.901, 0.841, 11.824], [-0.49, 0.819, 11.857], [-0.382, 3.39, 12.062], [-4.709, 0.662, 12.2], [-4.7, 3.286, 12.18], [-8.942, 3.424, 12.355], [-2.548, 2.52, 13.23], [-6.806, 2.552, 13.351], [-11.202, 2.563, 13.268], [-2.566, 5.104, 13.3], [-6.816, 5.153, 13.397], [-11.168, 5.207, 13.312], [-4.658, 1.65, 14.58], [-0.434, 1.651, 14.375], [-8.994, 1.67, 14.432], [-4.653, 4.257, 14.607], [-0.434, 4.268, 14.42], [-8.993, 4.304, 14.548], [-2.511, 0.727, 15.668], [-11.232, 0.719, 15.554], [-6.835, 0.755, 15.701], [-2.512, 3.339, 15.669], [-11.232, 3.358, 15.622], [-6.832, 3.356, 15.708], [-0.406, 5.05, 16.81], [-9.05, 5.101, 16.771], [-4.654, 5.088, 16.908], [-0.395, 2.448, 16.826], [-9.053, 2.48, 16.849], [-4.656, 2.479, 16.904], [-11.244, 4.207, 17.959], [-6.863, 4.229, 18.028], [-2.491, 4.179, 18.109], [-11.242, 1.594, 18.005], [-6.861, 1.617, 18.009], [-2.489, 1.567, 18.077], [-9.09, 3.34, 19.103], [-4.646, 3.284, 19.213], [-0.405, 3.293, 19.242], [-9.1, 0.748, 19.148], [-4.631, 0.688, 19.238], [-0.392, 0.68, 19.27]]}}, {"contact_face": "(110)", "contact_strains_percent": [3.8, -5.7], "area_angstrom2": 67.7, "formula": "O64V77Zn58", "electron_barrier_eV": -0.21, "hole_barrier_eV": 2.71, "interface_energy_J_per_m2": -0.99, "rough_electron_barriers_at_the_semiconductors_upper_and_lower_faces_from_the_field_in_its_middle_eV": [-0.33, -0.1], "k_mesh": [4, 2, 1], "largest_force_eV_per_angstrom": 0.052, "relaxation_settled": true, "thickest_mixed_layer_angstrom": 0.5, "contact_atoms": 77, "contact_atoms_over_3.6_angstrom_from_the_semiconductors": 37, "structure_from_the_learned_potential": {"lattice_angstrom": [[3.239, 5.226, 0.0], [-9.716, 5.226, 0.0], [1.774, -0.565, 36.325]], "species": ["V", "V", "V", "V", "V", "V", "V", "V", "V", "V", "V", "V", "O", "V", "V", "O", "V", "V", "V", "V", "V", "V", "V", "V", "O", "O", "O", "O", "O", "Zn", "O", "Zn", "Zn", "Zn", "Zn", "Zn", "Zn", "Zn", "O", "O", "O", "O", "Zn", "O", "O", "O", "Zn", "Zn", "O", "Zn", "Zn", "Zn", "O", "Zn", "O", "Zn", "O", "Zn", "O", "Zn", "O", "Zn", "O", "Zn", "O", "Zn", "O", "Zn", "O", "Zn", "O", "Zn", "O", "Zn", "O", "Zn", "O", "Zn", "O", "Zn", "O", "Zn", "O", "Zn", "O", "Zn", "O", "Zn", "O", "Zn", "O", "Zn", "O", "Zn", "O", "Zn", "O", "Zn", "O", "Zn", "O", "Zn", "O", "Zn", "O", "Zn", "O", "Zn", "O", "Zn", "O", "Zn", "O", "Zn", "O", "Zn", "Zn", "Zn", "Zn", "O", "O", "O", "O", "O", "Zn", "O", "O", "Zn", "Zn", "O", "Zn", "Zn", "Zn", "Zn", "Zn", "O", "Zn", "O", "O", "O", "O", "O", "V", "V", "V", "V", "V", "V", "V", "O", "O", "V", "V", "V", "V", "V", "V", "V", "V", "V", "V", "V", "V", "V", "V", "V", "V", "V", "V", "V", "V", "V", "V", "V", "V", "V", "V", "V", "V", "V", "V", "V", "V", "V", "V", "V", "V", "V", "V", "V", "V", "V", "V", "V", "V", "V", "V", "V", "V"], "cartesian_positions_angstrom": [[-5.001, 3.292, -14.05], [-4.766, 9.474, -13.977], [-0.92, 6.114, -14.007], [2.002, 5.142, -13.922], [-2.979, 4.714, -13.954], [-3.867, 7.076, -13.951], [-5.9, 5.683, -13.935], [-0.06, 3.734, -13.9], [-2.091, 2.337, -13.903], [-6.811, 7.997, -13.791], [0.805, 1.374, -13.781], [-6.393, 3.86, -12.043], [0.828, 1.345, -11.832], [0.428, 5.66, -11.864], [-2.385, 6.598, -11.862], [-6.775, 7.976, -11.797], [-3.637, 2.856, -11.824], [-6.131, 9.884, -11.741], [-1.574, 4.334, -11.794], [-4.384, 5.166, -11.788], [-4.977, 7.483, -11.675], [1.128, 3.355, -11.636], [-0.986, 1.978, -11.548], [-7.169, 5.983, -11.19], [-0.952, 6.175, -10.669], [-4.561, 9.255, -10.622], [-5.061, 3.587, -10.636], [-2.224, 3.092, -10.465], [-3.763, 6.578, -10.458], [1.874, 5.208, -9.709], [-6.627, 6.265, -9.473], [-3.234, 8.132, -9.356], [0.08, 2.908, -9.293], [-7.064, 8.175, -9.18], [-2.859, 1.86, -9.053], [-6.489, 5.391, -7.644], [-6.513, 10.478, -7.522], [0.103, 5.218, -7.499], [-3.246, 3.122, -7.555], [-3.223, 8.577, -7.547], [-0.054, 3.255, -7.392], [-6.478, 8.452, -7.352], [-3.231, 5.008, -7.243], [-4.84, 5.865, -6.641], [-1.617, 5.825, -6.605], [-8.108, 5.843, -6.61], [-1.656, 7.806, -6.57], [-4.811, 7.865, -6.546], [1.652, 5.834, -6.409], [-1.632, 2.554, -6.457], [-8.129, 7.816, -6.47], [-1.608, 5.252, -4.653], [-1.63, 3.28, -4.66], [1.625, 5.193, -4.582], [1.614, 3.226, -4.643], [-4.873, 5.243, -4.679], [-4.857, 3.251, -4.732], [-8.102, 5.234, -4.685], [-4.845, 8.473, -4.692], [-3.239, 2.62, -3.74], [0.0, 5.866, -3.74], [0.0, 2.62, -3.74], [0.0, 0.64, -3.74], [-3.239, 7.846, -3.74], [-3.239, 5.866, -3.74], [-6.478, 7.846, -3.74], [-6.478, 5.866, -3.74], [0.0, 5.233, -1.87], [0.0, 3.253, -1.87], [0.0, 0.008, -1.87], [-6.478, 8.479, -1.87], [-3.239, 5.233, -1.87], [-3.239, 3.253, -1.87], [-6.478, 5.233, -1.87], [-3.239, 8.479, -1.87], [-1.619, 2.62, -0.935], [1.619, 5.866, -0.935], [1.619, 2.62, -0.935], [-8.097, 5.866, -0.935], [-4.858, 2.62, -0.935], [-1.619, 5.866, -0.935], [-4.858, 7.846, -0.935], [-4.858, 5.866, -0.935], [1.619, 5.233, 0.935], [1.619, 3.253, 0.935], [-8.097, 5.233, 0.935], [-4.858, 8.479, 0.935], [-1.619, 5.233, 0.935], [-1.619, 3.253, 0.935], [-4.858, 5.233, 0.935], [-4.858, 3.253, 0.935], [0.0, 2.62, 1.87], [0.0, 0.64, 1.87], [-6.478, 7.846, 1.87], [-6.478, 5.866, 1.87], [-3.239, 2.62, 1.87], [0.0, 5.866, 1.87], [-3.239, 7.846, 1.87], [-3.239, 5.866, 1.87], [0.0, 0.008, 3.74], [-6.478, 8.479, 3.74], [-6.478, 5.233, 3.74], [-3.239, 8.479, 3.74], [0.0, 5.233, 3.74], [0.0, 3.253, 3.74], [-3.239, 5.233, 3.74], [-3.239, 3.253, 3.74], [1.62, 2.584, 4.625], [-8.097, 5.827, 4.702], [-4.848, 7.867, 4.696], [-4.859, 5.875, 4.671], [-1.611, 2.593, 4.62], [1.626, 5.854, 4.688], [-4.876, 2.676, 4.692], [-1.62, 5.926, 4.604], [-1.654, 5.21, 6.369], [1.682, 5.131, 6.502], [-4.905, 5.26, 6.499], [-8.08, 5.186, 6.541], [1.572, 3.169, 6.513], [-1.604, 3.24, 6.554], [-4.787, 8.418, 6.647], [-4.905, 3.26, 6.67], [-0.007, 5.877, 7.261], [-3.234, 2.557, 7.291], [-3.22, 5.894, 7.376], [-6.463, 5.836, 7.492], [-6.458, 7.876, 7.503], [-0.027, 2.463, 7.478], [0.003, 0.509, 7.554], [-3.226, 7.893, 7.804], [-3.257, 4.752, 8.837], [-0.389, 5.158, 8.931], [-6.089, 9.992, 9.34], [-6.935, 5.794, 9.369], [-0.149, 3.284, 9.337], [-7.881, 8.196, 9.45], [-3.081, 8.301, 9.833], [-3.188, 3.089, 9.876], [-1.892, 5.809, 10.12], [-4.39, 5.28, 10.34], [0.767, 5.587, 10.461], [-3.245, 6.887, 11.218], [-4.759, 3.296, 11.215], [-2.13, 2.286, 11.272], [-4.206, 9.255, 11.335], [0.217, 3.628, 11.366], [-8.292, 6.316, 11.475], [-2.734, 4.552, 11.47], [-5.01, 7.481, 11.566], [-0.34, 1.754, 11.576], [-6.771, 8.097, 11.591], [2.208, 5.119, 11.649], [-0.715, 5.983, 11.678], [-5.599, 5.623, 11.726], [-0.337, 1.777, 13.568], [-4.992, 7.509, 13.583], [-3.302, 2.706, 13.569], [-6.164, 3.661, 13.591], [-2.112, 6.528, 13.614], [-1.251, 4.116, 13.631], [1.724, 3.189, 13.684], [-4.149, 5.067, 13.661], [-5.926, 9.83, 13.712], [-7.112, 6.021, 13.699], [0.828, 5.548, 13.713], [2.319, 5.105, 15.84], [0.263, 3.625, 15.817], [-1.809, 2.244, 15.808], [-0.618, 6.036, 15.809], [-2.693, 4.602, 15.8], [-4.748, 3.185, 15.805], [-3.55, 6.994, 15.803], [-5.615, 5.572, 15.83], [-4.44, 9.345, 15.826], [-6.507, 7.938, 15.853], [-8.565, 6.493, 15.823], [0.858, 5.549, 18.004], [-1.207, 4.134, 17.997], [-3.268, 2.711, 17.991], [-2.098, 6.519, 17.991], [-4.159, 5.095, 18.01], [-6.216, 3.666, 18.031], [-5.031, 7.46, 18.037], [-7.092, 6.034, 18.047], [-5.915, 9.824, 18.048], [1.747, 3.169, 18.034], [-0.315, 1.754, 18.015], [-0.624, 6.035, 20.163], [-2.675, 4.624, 20.172], [-4.747, 3.216, 20.184], [-3.573, 6.98, 20.23], [-5.626, 5.58, 20.256], [-4.444, 9.363, 20.272], [-6.511, 7.907, 20.266], [-8.569, 6.493, 20.254], [2.34, 5.074, 20.217], [0.282, 3.635, 20.205], [-1.79, 2.235, 20.183]]}, "structure_relaxed_in_r2scan": {"lattice_angstrom": [[3.239, 5.226, 0.0], [-9.716, 5.226, 0.0], [1.772, -0.569, 36.307]], "species": ["V", "V", "V", "V", "V", "V", "V", "V", "V", "V", "V", "V", "O", "V", "V", "O", "V", "V", "V", "V", "V", "V", "V", "V", "O", "O", "O", "O", "O", "Zn", "O", "Zn", "Zn", "Zn", "Zn", "Zn", "Zn", "Zn", "O", "O", "O", "O", "Zn", "O", "O", "O", "Zn", "Zn", "O", "Zn", "Zn", "Zn", "O", "Zn", "O", "Zn", "O", "Zn", "O", "Zn", "O", "Zn", "O", "Zn", "O", "Zn", "O", "Zn", "O", "Zn", "O", "Zn", "O", "Zn", "O", "Zn", "O", "Zn", "O", "Zn", "O", "Zn", "O", "Zn", "O", "Zn", "O", "Zn", "O", "Zn", "O", "Zn", "O", "Zn", "O", "Zn", "O", "Zn", "O", "Zn", "O", "Zn", "O", "Zn", "O", "Zn", "O", "Zn", "O", "Zn", "O", "Zn", "O", "Zn", "O", "Zn", "Zn", "Zn", "Zn", "O", "O", "O", "O", "O", "Zn", "O", "O", "Zn", "Zn", "O", "Zn", "Zn", "Zn", "Zn", "Zn", "O", "Zn", "O", "O", "O", "O", "O", "V", "V", "V", "V", "V", "V", "V", "O", "O", "V", "V", "V", "V", "V", "V", "V", "V", "V", "V", "V", "V", "V", "V", "V", "V", "V", "V", "V", "V", "V", "V", "V", "V", "V", "V", "V", "V", "V", "V", "V", "V", "V", "V", "V", "V", "V", "V", "V", "V", "V", "V", "V", "V", "V", "V", "V", "V"], "cartesian_positions_angstrom": [[-4.999, 3.329, -14.046], [-4.729, 9.507, -13.952], [-0.889, 6.15, -13.996], [2.007, 5.16, -13.877], [-2.95, 4.748, -13.975], [-3.812, 7.113, -13.967], [-5.864, 5.724, -13.95], [-0.052, 3.75, -13.893], [-2.099, 2.354, -13.883], [-6.797, 8.02, -13.738], [0.823, 1.395, -13.717], [-6.384, 3.832, -11.99], [0.822, 1.36, -11.754], [0.446, 5.694, -11.818], [-2.404, 6.669, -11.85], [-6.762, 7.999, -11.771], [-3.597, 2.861, -11.817], [-6.114, 9.903, -11.717], [-1.535, 4.382, -11.742], [-4.368, 5.201, -11.813], [-4.962, 7.494, -11.611], [1.126, 3.381, -11.628], [-0.994, 1.993, -11.533], [-7.132, 6.003, -11.283], [-0.973, 6.192, -10.642], [-4.51, 9.309, -10.573], [-5.054, 3.544, -10.629], [-2.227, 3.159, -10.429], [-3.765, 6.531, -10.4], [1.864, 5.242, -9.674], [-6.58, 6.389, -9.517], [-3.212, 8.098, -9.328], [0.075, 3.122, -9.311], [-7.007, 8.255, -9.136], [-2.921, 1.869, -9.085], [-6.489, 5.459, -7.727], [-6.509, 10.467, -7.54], [0.093, 5.265, -7.507], [-3.248, 3.178, -7.547], [-3.221, 8.627, -7.535], [-0.068, 3.294, -7.375], [-6.481, 8.447, -7.265], [-3.222, 5.061, -7.28], [-4.84, 5.885, -6.645], [-1.629, 5.872, -6.582], [-8.103, 5.851, -6.625], [-1.644, 7.853, -6.574], [-4.791, 7.886, -6.538], [1.663, 5.847, -6.413], [-1.648, 2.563, -6.482], [-8.16, 7.826, -6.473], [-1.607, 5.25, -4.67], [-1.631, 3.279, -4.652], [1.628, 5.193, -4.607], [1.61, 3.227, -4.625], [-4.876, 5.255, -4.705], [-4.858, 3.265, -4.709], [-8.101, 5.243, -4.719], [-4.842, 8.484, -4.664], [-3.239, 2.62, -3.74], [0.0, 5.866, -3.74], [0.0, 2.62, -3.74], [0.0, 0.64, -3.74], [-3.239, 7.846, -3.74], [-3.239, 5.866, -3.74], [-6.478, 7.846, -3.74], [-6.478, 5.866, -3.74], [0.0, 5.233, -1.87], [0.0, 3.253, -1.87], [0.0, 0.008, -1.87], [-6.478, 8.479, -1.87], [-3.239, 5.233, -1.87], [-3.239, 3.253, -1.87], [-6.478, 5.233, -1.87], [-3.239, 8.479, -1.87], [-1.619, 2.62, -0.935], [1.619, 5.866, -0.935], [1.619, 2.62, -0.935], [-8.097, 5.866, -0.935], [-4.858, 2.62, -0.935], [-1.619, 5.866, -0.935], [-4.858, 7.846, -0.935], [-4.858, 5.866, -0.935], [1.619, 5.233, 0.935], [1.619, 3.253, 0.935], [-8.097, 5.233, 0.935], [-4.858, 8.479, 0.935], [-1.619, 5.233, 0.935], [-1.619, 3.253, 0.935], [-4.858, 5.233, 0.935], [-4.858, 3.253, 0.935], [0.0, 2.62, 1.87], [0.0, 0.64, 1.87], [-6.478, 7.846, 1.87], [-6.478, 5.866, 1.87], [-3.239, 2.62, 1.87], [0.0, 5.866, 1.87], [-3.239, 7.846, 1.87], [-3.239, 5.866, 1.87], [0.0, 0.008, 3.74], [-6.478, 8.479, 3.74], [-6.478, 5.233, 3.74], [-3.239, 8.479, 3.74], [0.0, 5.233, 3.74], [0.0, 3.253, 3.74], [-3.239, 5.233, 3.74], [-3.239, 3.253, 3.74], [1.622, 2.585, 4.645], [-8.098, 5.828, 4.694], [-4.848, 7.872, 4.722], [-4.861, 5.88, 4.659], [-1.609, 2.596, 4.641], [1.625, 5.856, 4.678], [-4.879, 2.679, 4.712], [-1.622, 5.928, 4.596], [-1.667, 5.235, 6.381], [1.674, 5.127, 6.513], [-4.909, 5.279, 6.507], [-8.084, 5.207, 6.561], [1.562, 3.175, 6.51], [-1.612, 3.262, 6.545], [-4.79, 8.436, 6.649], [-4.906, 3.279, 6.665], [-0.012, 5.902, 7.259], [-3.235, 2.583, 7.324], [-3.233, 5.918, 7.382], [-6.466, 5.862, 7.496], [-6.459, 7.902, 7.537], [-0.042, 2.476, 7.497], [-0.013, 0.523, 7.547], [-3.228, 7.917, 7.834], [-3.299, 4.776, 8.861], [-0.409, 5.168, 8.933], [-6.086, 10.007, 9.335], [-6.931, 5.817, 9.387], [-0.133, 3.307, 9.312], [-7.89, 8.212, 9.466], [-3.078, 8.307, 9.83], [-3.142, 3.137, 9.935], [-1.92, 5.786, 10.107], [-4.422, 5.266, 10.37], [0.745, 5.588, 10.467], [-3.224, 6.889, 11.245], [-4.752, 3.277, 11.27], [-2.124, 2.304, 11.347], [-4.174, 9.272, 11.342], [0.251, 3.624, 11.387], [-8.256, 6.315, 11.472], [-2.727, 4.562, 11.504], [-4.986, 7.506, 11.6], [-0.321, 1.769, 11.575], [-6.724, 8.158, 11.556], [2.194, 5.16, 11.635], [-0.72, 6.014, 11.661], [-5.61, 5.657, 11.759], [-0.297, 1.798, 13.566], [-4.979, 7.528, 13.602], [-3.302, 2.719, 13.623], [-6.153, 3.671, 13.641], [-2.074, 6.523, 13.638], [-1.226, 4.118, 13.645], [1.75, 3.212, 13.711], [-4.137, 5.087, 13.712], [-5.921, 9.849, 13.738], [-7.106, 6.02, 13.714], [0.85, 5.559, 13.71], [2.317, 5.117, 15.848], [0.273, 3.642, 15.823], [-1.801, 2.257, 15.811], [-0.603, 6.042, 15.795], [-2.664, 4.619, 15.805], [-4.727, 3.221, 15.822], [-3.525, 7.014, 15.817], [-5.597, 5.602, 15.847], [-4.414, 9.352, 15.863], [-6.489, 7.953, 15.868], [-8.547, 6.498, 15.85], [0.872, 5.547, 17.995], [-1.193, 4.142, 17.991], [-3.258, 2.743, 17.992], [-2.064, 6.564, 18.004], [-4.133, 5.155, 18.021], [-6.209, 3.688, 18.054], [-5.033, 7.478, 18.067], [-7.067, 6.045, 18.078], [-5.901, 9.836, 18.082], [1.742, 3.139, 18.068], [-0.319, 1.742, 18.032], [-0.592, 6.058, 20.156], [-2.649, 4.67, 20.174], [-4.736, 3.273, 20.196], [-3.552, 7.036, 20.264], [-5.606, 5.633, 20.291], [-4.442, 9.371, 20.315], [-6.515, 7.895, 20.312], [-8.566, 6.475, 20.292], [2.344, 5.034, 20.238], [0.289, 3.632, 20.216], [-1.776, 2.246, 20.196]]}}, {"contact_face": "(310)", "contact_strains_percent": [1.0, -4.6], "area_angstrom2": 67.7, "formula": "O62V65Zn57", "electron_barrier_eV": -0.24, "hole_barrier_eV": 2.73, "interface_energy_J_per_m2": -0.89, "rough_electron_barriers_at_the_semiconductors_upper_and_lower_faces_from_the_field_in_its_middle_eV": [-0.52, 0.05], "k_mesh": [4, 4, 1], "largest_force_eV_per_angstrom": 0.09, "relaxation_settled": true, "thickest_mixed_layer_angstrom": 1.0, "contact_atoms": 65, "contact_atoms_over_3.6_angstrom_from_the_semiconductors": 31, "structure_from_the_learned_potential": {"lattice_angstrom": [[-6.478, 0.0, 0.0], [-3.239, -10.451, 0.0], [-2.887, -1.353, 33.089]], "species": ["V", "V", "V", "V", "V", "V", "V", "V", "V", "V", "V", "V", "V", "V", "V", "O", "O", "V", "V", "V", "V", "O", "V", "O", "O", "O", "Zn", "Zn", "O", "Zn", "O", "Zn", "Zn", "Zn", "Zn", "Zn", "O", "O", "O", "Zn", "Zn", "O", "O", "O", "O", "O", "Zn", "Zn", "Zn", "Zn", "Zn", "O", "Zn", "O", "Zn", "O", "Zn", "O", "Zn", "O", "Zn", "O", "Zn", "O", "Zn", "O", "Zn", "O", "Zn", "O", "Zn", "O", "Zn", "O", "Zn", "O", "Zn", "O", "Zn", "O", "Zn", "O", "Zn", "O", "Zn", "O", "Zn", "O", "Zn", "O", "Zn", "O", "Zn", "O", "Zn", "O", "Zn", "O", "Zn", "O", "Zn", "O", "Zn", "O", "Zn", "O", "Zn", "O", "Zn", "O", "Zn", "O", "Zn", "O", "Zn", "Zn", "O", "Zn", "Zn", "O", "O", "O", "Zn", "O", "O", "Zn", "Zn", "Zn", "O", "O", "Zn", "Zn", "Zn", "O", "O", "O", "O", "V", "V", "V", "O", "V", "V", "O", "V", "V", "V", "V", "V", "V", "V", "V", "V", "V", "V", "V", "V", "V", "V", "V", "V", "V", "V", "V", "V", "V", "V", "V", "V", "V", "V", "V", "V", "V", "V", "V", "V", "V", "V", "V", "V", "V", "V", "V"], "cartesian_positions_angstrom": [[-8.474, -6.777, -14.123], [-1.338, -0.435, -14.17], [-5.909, -2.549, -14.165], [-3.979, -4.676, -14.111], [-6.511, -8.784, -14.096], [-3.521, -2.399, -13.462], [-1.61, -4.523, -13.304], [-5.434, -0.201, -13.259], [-4.137, -8.6, -13.188], [-6.125, -6.53, -13.027], [-3.049, -0.154, -12.305], [-1.13, -2.128, -12.286], [-3.606, -6.34, -12.194], [-5.729, -4.213, -12.223], [-8.164, -8.305, -12.047], [-3.04, -2.04, -11.564], [-7.603, -3.943, -11.479], [-5.079, -1.741, -11.419], [-5.758, -8.384, -11.242], [-3.74, -10.245, -11.219], [-3.215, -4.001, -11.136], [-2.494, -7.076, -10.82], [-7.775, -5.702, -10.703], [-5.486, -10.141, -10.63], [-6.823, -1.615, -10.552], [-4.965, -3.475, -10.528], [-5.264, -6.076, -10.282], [-7.975, -9.828, -9.867], [-2.788, -4.791, -9.557], [-3.633, -8.141, -9.353], [-6.646, -5.042, -9.228], [-6.492, -3.081, -9.193], [-3.773, -1.497, -9.179], [-6.46, -8.02, -8.917], [-6.458, 0.008, -7.727], [-3.181, -5.211, -7.638], [-3.25, -7.208, -7.582], [-6.456, -2.029, -7.577], [-3.211, -1.901, -7.419], [-6.507, -10.273, -7.362], [-6.489, -5.321, -7.273], [-6.504, -7.266, -7.181], [-4.792, -4.597, -6.624], [-4.788, -9.853, -6.588], [-1.652, -4.571, -6.547], [-8.197, -9.853, -6.501], [-1.598, -2.59, -6.546], [-4.842, -2.614, -6.532], [-8.238, -7.875, -6.469], [-4.756, -7.862, -6.474], [-1.629, -5.208, -4.655], [-8.111, -7.187, -4.651], [-4.846, -5.197, -4.682], [-4.846, -7.182, -4.657], [-8.108, -10.469, -4.629], [-4.859, -1.996, -4.688], [-4.846, -10.451, -4.664], [-1.614, -1.975, -4.689], [-3.239, -7.831, -3.74], [-3.239, -9.811, -3.74], [-6.478, -7.831, -3.74], [-6.478, -9.811, -3.74], [-6.478, -2.605, -3.74], [-6.478, -4.585, -3.74], [-3.239, -2.605, -3.74], [-3.239, -4.585, -3.74], [-6.478, -5.218, -1.87], [-6.478, -7.198, -1.87], [-3.239, -5.218, -1.87], [-3.239, -7.198, -1.87], [-6.478, -10.444, -1.87], [-3.239, -1.973, -1.87], [-3.239, -10.444, -1.87], [-6.478, -1.973, -1.87], [-8.097, -7.831, -0.935], [-8.097, -9.811, -0.935], [-4.858, -7.831, -0.935], [-4.858, -9.811, -0.935], [-4.858, -2.605, -0.935], [-4.858, -4.585, -0.935], [-1.619, -2.605, -0.935], [-1.619, -4.585, -0.935], [-4.858, -5.218, 0.935], [-4.858, -7.198, 0.935], [-1.619, -5.218, 0.935], [-8.097, -7.198, 0.935], [-4.858, -10.444, 0.935], [-1.619, -1.973, 0.935], [-8.097, -10.444, 0.935], [-4.858, -1.973, 0.935], [-6.478, -7.831, 1.87], [-6.478, -9.811, 1.87], [-3.239, -7.831, 1.87], [-3.239, -9.811, 1.87], [-3.239, -2.605, 1.87], [-3.239, -4.585, 1.87], [-6.478, -2.605, 1.87], [-6.478, -4.585, 1.87], [-3.239, -5.218, 3.74], [-3.239, -7.198, 3.74], [-6.478, -5.218, 3.74], [-6.478, -7.198, 3.74], [-3.239, -10.444, 3.74], [-6.478, -1.973, 3.74], [-6.478, -10.444, 3.74], [-3.239, -1.973, 3.74], [-4.861, -7.825, 4.668], [-4.872, -9.808, 4.723], [-8.095, -7.874, 4.605], [-8.09, -9.844, 4.708], [-1.612, -2.595, 4.604], [-1.612, -4.561, 4.614], [-4.87, -2.641, 4.605], [-4.861, -4.616, 4.726], [-8.06, -5.301, 6.392], [-4.85, 0.001, 6.566], [-1.568, -1.935, 6.497], [-4.905, -10.415, 6.592], [-4.831, -5.231, 6.613], [-8.034, -7.263, 6.51], [-4.946, -1.984, 6.526], [-4.898, -7.237, 6.636], [-3.255, -2.563, 7.119], [-3.129, -4.48, 7.267], [-3.242, -9.698, 7.391], [-6.512, -2.747, 7.399], [-3.194, -7.705, 7.438], [-6.488, -8.075, 7.432], [-6.528, -4.741, 7.507], [-6.515, -10.044, 7.722], [-2.429, -4.142, 9.112], [-6.843, -5.879, 9.201], [-3.22, -10.22, 9.216], [-2.796, -6.377, 9.209], [-6.646, -1.967, 9.285], [-7.25, -8.144, 9.385], [-4.65, -4.111, 9.508], [-6.879, -9.993, 9.958], [-1.855, -1.59, 10.211], [-6.359, -3.65, 10.249], [-3.846, -1.507, 10.262], [-4.374, -5.843, 10.29], [-2.482, -7.925, 10.328], [-4.531, -7.841, 10.432], [-5.758, -1.356, 11.074], [-6.425, -7.652, 11.14], [-3.933, -3.348, 11.145], [-4.665, -9.678, 11.182], [-2.06, -5.622, 11.234], [-1.551, -3.24, 12.075], [-6.127, -5.361, 12.132], [-8.649, -9.555, 12.144], [-3.442, -1.086, 12.219], [-4.096, -7.421, 12.351], [-5.638, -3.037, 13.024], [-1.073, -0.964, 13.042], [-8.219, -7.264, 13.097], [-6.272, -9.296, 13.093], [-3.706, -5.121, 13.08], [-5.18, -0.736, 14.022], [-7.779, -4.935, 14.054], [-3.896, -9.148, 14.101], [-3.227, -2.848, 14.016], [-5.855, -7.015, 14.088], [-7.969, -8.908, 15.058], [-0.84, -2.616, 14.99], [-3.443, -6.823, 15.073], [-2.784, -0.541, 15.018], [-5.375, -4.72, 15.014], [-7.536, -6.629, 16.032], [-0.386, -0.333, 16.009], [-3.002, -4.519, 16.006], [-5.578, -8.702, 16.041], [-4.929, -2.42, 15.97], [-7.088, -4.322, 16.958], [-3.192, -8.501, 17.04], [-2.535, -2.226, 16.953], [-5.155, -6.416, 17.025], [-4.475, -0.13, 17.002], [-6.615, -1.978, 17.925], [-2.736, -6.231, 18.004], [-5.319, -10.365, 17.982], [-4.659, -4.095, 17.917], [-7.286, -8.282, 18.028]]}, "structure_relaxed_in_r2scan": {"lattice_angstrom": [[-6.478, 0.0, 0.0], [-3.239, -10.451, 0.0], [-3.035, -1.478, 33.058]], "species": ["V", "V", "V", "V", "V", "V", "V", "V", "V", "V", "V", "V", "V", "V", "V", "O", "O", "V", "V", "V", "V", "O", "V", "O", "O", "O", "Zn", "Zn", "O", "Zn", "O", "Zn", "Zn", "Zn", "Zn", "Zn", "O", "O", "O", "Zn", "Zn", "O", "O", "O", "O", "O", "Zn", "Zn", "Zn", "Zn", "Zn", "O", "Zn", "O", "Zn", "O", "Zn", "O", "Zn", "O", "Zn", "O", "Zn", "O", "Zn", "O", "Zn", "O", "Zn", "O", "Zn", "O", "Zn", "O", "Zn", "O", "Zn", "O", "Zn", "O", "Zn", "O", "Zn", "O", "Zn", "O", "Zn", "O", "Zn", "O", "Zn", "O", "Zn", "O", "Zn", "O", "Zn", "O", "Zn", "O", "Zn", "O", "Zn", "O", "Zn", "O", "Zn", "O", "Zn", "O", "Zn", "O", "Zn", "O", "Zn", "Zn", "O", "Zn", "Zn", "O", "O", "O", "Zn", "O", "O", "Zn", "Zn", "Zn", "O", "O", "Zn", "Zn", "Zn", "O", "O", "O", "O", "V", "V", "V", "O", "V", "V", "O", "V", "V", "V", "V", "V", "V", "V", "V", "V", "V", "V", "V", "V", "V", "V", "V", "V", "V", "V", "V", "V", "V", "V", "V", "V", "V", "V", "V", "V", "V", "V", "V", "V", "V", "V", "V", "V", "V", "V", "V"], "cartesian_positions_angstrom": [[-8.437, -6.788, -14.098], [-1.326, -0.421, -14.219], [-5.877, -2.545, -14.218], [-3.931, -4.692, -14.143], [-6.514, -8.776, -14.065], [-3.519, -2.401, -13.499], [-1.595, -4.549, -13.317], [-5.46, -0.184, -13.264], [-4.143, -8.6, -13.194], [-6.081, -6.55, -13.016], [-3.065, -0.133, -12.31], [-1.116, -2.142, -12.336], [-3.59, -6.38, -12.206], [-5.688, -4.224, -12.233], [-8.136, -8.24, -12.003], [-3.034, -2.03, -11.597], [-7.564, -3.942, -11.51], [-5.074, -1.771, -11.498], [-5.764, -8.388, -11.257], [-3.734, -10.234, -11.245], [-3.2, -3.993, -11.158], [-2.494, -7.059, -10.749], [-7.818, -5.642, -10.626], [-5.476, -10.166, -10.65], [-6.807, -1.616, -10.616], [-4.937, -3.458, -10.497], [-5.282, -6.094, -10.254], [-7.952, -9.828, -9.85], [-2.792, -4.738, -9.536], [-3.623, -8.152, -9.33], [-6.66, -5.018, -9.205], [-6.474, -3.037, -9.215], [-3.759, -1.525, -9.222], [-6.423, -8.026, -8.9], [-6.452, 0.048, -7.773], [-3.191, -5.201, -7.637], [-3.251, -7.188, -7.548], [-6.461, -2.013, -7.576], [-3.219, -1.911, -7.432], [-6.531, -10.276, -7.43], [-6.501, -5.302, -7.259], [-6.514, -7.24, -7.157], [-4.801, -4.583, -6.609], [-4.809, -9.85, -6.605], [-1.666, -4.555, -6.529], [-8.204, -9.847, -6.494], [-1.602, -2.573, -6.56], [-4.848, -2.595, -6.545], [-8.236, -7.876, -6.468], [-4.77, -7.858, -6.48], [-1.631, -5.21, -4.665], [-8.111, -7.183, -4.632], [-4.843, -5.199, -4.694], [-4.846, -7.181, -4.646], [-8.107, -10.468, -4.647], [-4.86, -1.997, -4.679], [-4.846, -10.444, -4.699], [-1.614, -1.971, -4.682], [-3.239, -7.831, -3.74], [-3.239, -9.811, -3.74], [-6.478, -7.831, -3.74], [-6.478, -9.811, -3.74], [-6.478, -2.605, -3.74], [-6.478, -4.585, -3.74], [-3.239, -2.605, -3.74], [-3.239, -4.585, -3.74], [-6.478, -5.218, -1.87], [-6.478, -7.198, -1.87], [-3.239, -5.218, -1.87], [-3.239, -7.198, -1.87], [-6.478, -10.444, -1.87], [-3.239, -1.973, -1.87], [-3.239, -10.444, -1.87], [-6.478, -1.973, -1.87], [-8.097, -7.831, -0.935], [-8.097, -9.811, -0.935], [-4.858, -7.831, -0.935], [-4.858, -9.811, -0.935], [-4.858, -2.605, -0.935], [-4.858, -4.585, -0.935], [-1.619, -2.605, -0.935], [-1.619, -4.585, -0.935], [-4.858, -5.218, 0.935], [-4.858, -7.198, 0.935], [-1.619, -5.218, 0.935], [-8.097, -7.198, 0.935], [-4.858, -10.444, 0.935], [-1.619, -1.973, 0.935], [-8.097, -10.444, 0.935], [-4.858, -1.973, 0.935], [-6.478, -7.831, 1.87], [-6.478, -9.811, 1.87], [-3.239, -7.831, 1.87], [-3.239, -9.811, 1.87], [-3.239, -2.605, 1.87], [-3.239, -4.585, 1.87], [-6.478, -2.605, 1.87], [-6.478, -4.585, 1.87], [-3.239, -5.218, 3.74], [-3.239, -7.198, 3.74], [-6.478, -5.218, 3.74], [-6.478, -7.198, 3.74], [-3.239, -10.444, 3.74], [-6.478, -1.973, 3.74], [-6.478, -10.444, 3.74], [-3.239, -1.973, 3.74], [-4.86, -7.812, 4.694], [-4.87, -9.796, 4.705], [-8.096, -7.86, 4.633], [-8.09, -9.832, 4.69], [-1.612, -2.596, 4.629], [-1.609, -4.564, 4.612], [-4.868, -2.639, 4.631], [-4.864, -4.615, 4.71], [-8.04, -5.269, 6.422], [-4.849, 0.011, 6.562], [-1.552, -1.914, 6.493], [-4.88, -10.395, 6.596], [-4.835, -5.209, 6.627], [-8.025, -7.238, 6.522], [-4.923, -1.972, 6.527], [-4.894, -7.221, 6.646], [-3.232, -2.523, 7.211], [-3.133, -4.462, 7.246], [-3.224, -9.665, 7.39], [-6.498, -2.719, 7.404], [-3.189, -7.67, 7.474], [-6.484, -8.071, 7.437], [-6.515, -4.708, 7.544], [-6.507, -10.025, 7.684], [-2.412, -4.102, 9.108], [-6.876, -5.896, 9.248], [-3.182, -10.206, 9.22], [-2.766, -6.365, 9.219], [-6.564, -1.915, 9.286], [-7.18, -8.126, 9.409], [-4.608, -4.09, 9.529], [-6.841, -9.965, 10.01], [-1.808, -1.591, 10.18], [-6.327, -3.647, 10.198], [-3.802, -1.478, 10.257], [-4.341, -5.823, 10.314], [-2.429, -7.914, 10.355], [-4.503, -7.823, 10.45], [-5.731, -1.345, 11.088], [-6.389, -7.634, 11.208], [-3.914, -3.314, 11.176], [-4.58, -9.651, 11.236], [-2.053, -5.554, 11.27], [-1.539, -3.218, 12.065], [-6.126, -5.318, 12.136], [-8.61, -9.523, 12.14], [-3.398, -1.044, 12.207], [-4.081, -7.38, 12.376], [-5.627, -3.0, 13.003], [-1.06, -0.942, 13.041], [-8.213, -7.233, 13.138], [-6.247, -9.289, 13.134], [-3.704, -5.103, 13.091], [-5.162, -0.72, 14.01], [-7.78, -4.913, 14.026], [-3.874, -9.136, 14.115], [-3.227, -2.814, 13.992], [-5.85, -7.006, 14.109], [-7.987, -8.917, 15.077], [-0.837, -2.627, 14.943], [-3.471, -6.832, 15.116], [-2.77, -0.537, 15.02], [-5.4, -4.708, 14.981], [-7.598, -6.701, 16.019], [-0.423, -0.377, 16.0], [-3.052, -4.567, 15.97], [-5.633, -8.776, 16.069], [-4.976, -2.462, 15.905], [-7.168, -4.427, 16.903], [-3.276, -8.583, 17.059], [-2.625, -2.31, 16.887], [-5.22, -6.536, 17.002], [-4.561, -0.189, 16.979], [-6.729, -2.073, 17.855], [-2.84, -6.351, 17.972], [-5.444, -10.485, 17.98], [-4.786, -4.211, 17.842], [-7.392, -8.393, 18.028]]}}], "notes_on_the_results": {"notes": ["in cells 3 and 4 one or more of the contact's atoms have at least four O neighbours, as in their oxide, which the mixed layer's thickness can miss; the barrier is that of this reacted interface", "in cells 1, 2 and 3 the two interfaces together hold much more O than the semiconductor's formula gives, as the search could add and remove atoms; a real contact with less O to draw on could have another barrier", "at electron barriers under 0.37 eV the Fermi level is inside r²SCAN's own conduction band, whose electrons may hold the barrier up", "in 1 of its 4 cells the two crystals have mixed, so the interface isn't abrupt: the barrier there is that of the mixed layer found, and not of the contact's own crystal and face, and the interface energy includes the heat of that reaction, as far as this thin cell and short search let it go", "the search could add or remove atoms at the chemical potentials given, as if from a reservoir, and the interface energy includes what that gained; had the two crystals been their only source, with pure elements left over, the same cells would give 0.09 J/m², or less if those elements reacted in turn"]}, "run_times": ["structure search with the learned potential PET-MAD, 5 runs (148 to 212 atoms): 536 to 894 s each on 16 vCPUs (AMD EPYC, Intel Xeon).", "r²SCAN relaxation in our DFT code, 4 runs (148 to 199 atoms): 319 to 807 s each on 16 vCPUs (AMD EPYC, Intel Xeon).", "r²SCAN single point in our DFT code (148 atoms): 923 s on 16 vCPUs (AMD EPYC).", "r²SCAN single point in our DFT code, 3 runs (184 to 199 atoms): 270 to 358 s each on 16 vCPUs (AMD EPYC)."]}